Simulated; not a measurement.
{"formula": "Mg2Sn", "space_group": "Fm-3m", "property": "band gap under pressure", "method": {"name": "r²SCAN, from cells of slightly less and more volume with the shape and atoms relaxed, at 0 K", "program": "dft", "known_error": "In our tests of r²SCAN on nine mostly stiff crystals without moments, the gap's dE/d ln V was on average 1.0 eV from the measured one and its dE/dP 7 meV per GPa, though a soft crystal's error per GPa can be many times that."}, "notes": ["The remaining notes are on the crystal's structure and ground state.", "With spin–orbit coupling a gap in r²SCAN is usually too narrow, so it needn't be nearer the real one than the gap without."], "caution": "Some of these results are doubtful; see the notes after them.", "structure": {"cell": {"a": 6.761}, "sites": [["Mg", "8c", 0.25, 0.25, 0.25], ["Sn", "4a", 0, 0, 0]], "relaxed_in": "r²SCAN", "starting_structure": "a measured one from the Crystallography Open Database"}, "values": {"gap_slope_with_pressure_meV_per_GPa": 38.3, "gap_slope_with_log_volume_eV": -1.77, "least_direct_gap_slope_with_log_volume_eV": null, "hydrostatic_bulk_modulus_GPa": 46.1}, "measured": ["The measured bulk modulus is 41.3 GPa (quoted by Jin et al., RSC Advances, 2016).", "Crystals usually soften as they warm, so a modulus that is measured at room temperature tends to lie below the true one at 0 K.", "Measured: bulk modulus 41 GPa.", "Measured: bulk modulus 41.3 GPa (Voigt average from measured stiffnesses).", "Measured: bulk modulus 41.66 GPa (298 K, adiabatic)."], "ground_state": {"method": "r²SCAN", "program": "dft", "energy_above_hull_meV_per_atom": 0, "band_gap_eV": 0.2, "band_gap_with_spin_orbit_eV": 0.0, "magnetic_order": "none"}, "notes_on_the_results": {"notes": ["With 1% less and more volume (steps of 0.01 in ln V), and the shape and atoms relaxed, the pressure changes by +0.47 and −0.45 GPa, which is a bulk modulus of 46.1 GPa.", "The r²SCAN gap changes by +18 meV when squeezed and by −18 meV when stretched, so dE/d ln V is −1.77 eV and dE/dP is 38.3 meV per GPa.", "The least direct gap changes by +46 meV when squeezed and by −57 meV when stretched. Those make no single slope. The squeezed side alone gives a dE/d ln V of −4.65 eV and the stretched side −5.75, and neither counts as a result.", "Spin–orbit coupling closes the gap in r²SCAN, so these values, which leave it out, may be far off.", "The remaining notes are on the crystal's structure and ground state.", "In r²SCAN, a gap as narrow as this crystal's is often half the real one, or less."]}, "run_times": {"this_property": ["r²SCAN relaxation in a fixed cell, 3 runs (3 atoms, 8×8×8 k-mesh, 1 step): 2 to 4 s each on 4 vCPUs (AMD EPYC), summing to 8 s.", "r²SCAN single point with band energies, 2 runs (3 atoms, 7×7×7 k-mesh, bands at 68 k-points): 2 to 4 s each on 4 vCPUs (AMD EPYC).", "Together these used 56 vCPU-seconds."]}}